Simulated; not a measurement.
{"series": "XPS lines: H at the O vacancy of amorphous SiO₂ in a stack of amorphous SiO₂ on amorphous InGaZnO₄ (model 2), by its depth at interface 1, amorphous InGaZnO₄ under amorphous SiO₂", "what_changes": "its depth, and with it the local bonds and strain, which differ from site to site. The atom with the hole differs too, as each member says", "about": "These values are gathered from the members' own records, and the series may have further members that aren't given here. A pair of members is compared in the methods that have both. The methods disagree on it if two put it in opposite orders, each by more than any stated margin, and it's otherwise too close to tell if one is within that margin. Signs are counted likewise. A percentage is null where the mean size is within the margin. Agreement between methods doesn't show that they're right.", "quantities": [{"quantity": "the change that the defect makes in an atom's O 1s binding energy, in eV, with the defect in charge +1", "methods_and_checks": ["XPS binding energies by ΔSCF in VASP 6.6.1, with plane waves to 420 eV and PAW potentials, in the screened hybrid HSE06, the meta-GGA r²SCAN and the GGA PBEsol, each self-consistent. A binding energy is the total energy with one core electron taken from one atom, less the ground state's, with the atoms held. The valence electrons relax about the hole. The hole is spherical and has no spin, and the other core electrons are frozen, so there are no multiplets, spin–orbit splittings, satellites or widths. The structures were relaxed beforehand in our DFT code's HSE06. The runs have the one k-point (¼, ¼, ¼). The electron leaves the cell, and the hole's periodic images are removed by this study's own solution of Komsa and Pasquarello's model, with the layers' calculated optical permittivities. That leaves a lone hole at its nearest interface, with the thick layer on each side going on for ever, and with any layer of under 8.5 Å between them as it is. No layer has free carriers. The defect has the lowest form that a search found near its site, from starts that were built by rule or proposed by learned potentials. It's named as it was built, and its bonds show what it became. Only a few of the added and near atoms have a hole. Most near ones were picked for a bond to an added atom or for the largest change of their potential in our DFT code, so they aren't typical. Each charge has the spin that a search for lower electronic states found in our DFT code, and keeps it with the hole. Of the charges that stayed at the defect, those given are up to three that HSE06 has lowest as the Fermi level crosses the upper half of the gap of amorphous InGaZnO₄, with the one at its top, and the neutral one of a bare O vacancy. None under −4 was tried, and those over +4 only for some impurities and added protons. The defect's own images are removed by that model too, with static permittivities, and its cell is lined up with the clean stack at the far atoms. Each binding energy is calculated as a difference from the same line in a gas, and put on an absolute scale by the measured O 1s at 539.9 eV in H₂O (as given in Huang, J. Chem. Theory Comput., 20, 7990, 2024). A shift uses no measured value. The valence edge of amorphous InGaZnO₄ is its bulk's, at the layer's middle in the clean stack, in each functional's own bands, and a crystal's includes spin–orbit coupling. Its distance from this cell's last filled level is our DFT code's, with r²SCAN's for PBEsol. A measurement from the Fermi level is higher by that level's height over the edge. Against measurements, this study's HSE06 values (r²SCAN's at metals) were off on average by 0.32 eV (28.4%) in 55 shifts of atoms at interfaces or defects (with the right sign in 50 of the 51 of 0.3 eV or more), 0.33 eV (12.1%) in 16 shifts between layers (with the right sign in 16 of the 16 of 0.3 eV or more) and 0.42 eV (42% of a typical shift of 1 eV) in 38 lines counted from another element's or from a metal's Fermi level. Our marks are 25% with nine right signs in ten for each of the first two groups, and 0.5 eV for the third. By those, the first misses. Without GeO₂'s values, whose miss led us to change Ge's PAW file, the first group was 0.29 eV (26.6%) off, and the first misses. 49 more measured values have no calculated one. A measured peak's assignment to a bonding is itself often inferred, and some were measured on another shell, as Ga's and Ge's 3d. Of the shifts in the first two groups, O's 12 were 0.50 eV (32.1%) off. As a test of the frozen core, HSE06's shifts between gas molecules were set against all-electron ΔSCF in PySCF: O 1s was, on average over 15 shifts, 0.02 eV (1%) off. Each value is one atom's, in one small model, and atoms of one bonding differ by a few tenths of an eV in a glass. The core is frozen but for the hole."], "members": [{"member": "a vacancy of O, with H (built at O186), 0.1 Å into the amorphous SiO₂ from interface 1: O76, 2.9 Å from the defect's centre, with bonds to two Zn and one In", "note": "With the defect in charge +1, 4 bonds beyond the defect's own atoms have formed or broken, so the changes include a rearrangement of the stack.", "HSE06": 0.34, "r²SCAN": 0.32, "PBEsol": 0.3}, {"member": "a vacancy of O, with H (built at O130), 5.7 Å into the amorphous SiO₂ from interface 1: O203, 3.2 Å from the defect's centre, with bonds to two Si", "HSE06": 0.81, "r²SCAN": 0.79, "PBEsol": 0.77}], "agreement": {"margin": 0.1, "all methods": {"on_each_member's_sign": {"agree": 2, "disagree": 0}, "on_each_pair's_order": {"agree": 1, "disagree": 0}}, "r²SCAN against HSE06": {"on_each_member's_sign": {"agree": 2, "disagree": 0}, "on_each_pair's_order": {"agree": 1, "disagree": 0}, "mean_difference": -0.02, "mean_absolute_difference_as_percent_of_the_mean_size": 3.5, "mean_absolute_difference_in_changes_between_members_as_percent_of_their_mean_size": 0.0}, "PBEsol against HSE06": {"on_each_member's_sign": {"agree": 2, "disagree": 0}, "on_each_pair's_order": {"agree": 1, "disagree": 0}, "mean_difference": -0.04, "mean_absolute_difference_as_percent_of_the_mean_size": 7.0, "mean_absolute_difference_in_changes_between_members_as_percent_of_their_mean_size": 0.0}}}, {"quantity": "the change that the defect makes in an atom's Si 2p binding energy, in eV, with the defect in charge +1", "methods_and_checks": ["XPS binding energies by ΔSCF in VASP 6.6.1, with plane waves to 420 eV and PAW potentials, in the screened hybrid HSE06, the meta-GGA r²SCAN and the GGA PBEsol, each self-consistent. A binding energy is the total energy with one core electron taken from one atom, less the ground state's, with the atoms held. The valence electrons relax about the hole. The hole is spherical and has no spin, and the other core electrons are frozen, so there are no multiplets, spin–orbit splittings, satellites or widths. The structures were relaxed beforehand in our DFT code's HSE06. The runs have the one k-point (¼, ¼, ¼). The electron leaves the cell, and the hole's periodic images are removed by this study's own solution of Komsa and Pasquarello's model, with the layers' calculated optical permittivities. That leaves a lone hole at its nearest interface, with the thick layer on each side going on for ever, and with any layer of under 8.5 Å between them as it is. No layer has free carriers. The defect has the lowest form that a search found near its site, from starts that were built by rule or proposed by learned potentials. It's named as it was built, and its bonds show what it became. Only a few of the added and near atoms have a hole. Most near ones were picked for a bond to an added atom or for the largest change of their potential in our DFT code, so they aren't typical. Each charge has the spin that a search for lower electronic states found in our DFT code, and keeps it with the hole. Of the charges that stayed at the defect, those given are up to three that HSE06 has lowest as the Fermi level crosses the upper half of the gap of amorphous InGaZnO₄, with the one at its top, and the neutral one of a bare O vacancy. None under −4 was tried, and those over +4 only for some impurities and added protons. The defect's own images are removed by that model too, with static permittivities, and its cell is lined up with the clean stack at the far atoms. Each binding energy is calculated as a difference from the same line in a gas, and put on an absolute scale by the measured Si 2p at 107.3 eV in SiH₄ (as given in Ozaki, arXiv:1607.05544, 2016). A shift uses no measured value. The valence edge of amorphous InGaZnO₄ is its bulk's, at the layer's middle in the clean stack, in each functional's own bands, and a crystal's includes spin–orbit coupling. Its distance from this cell's last filled level is our DFT code's, with r²SCAN's for PBEsol. A measurement from the Fermi level is higher by that level's height over the edge. Against measurements, this study's HSE06 values (r²SCAN's at metals) were off on average by 0.32 eV (28.4%) in 55 shifts of atoms at interfaces or defects (with the right sign in 50 of the 51 of 0.3 eV or more), 0.33 eV (12.1%) in 16 shifts between layers (with the right sign in 16 of the 16 of 0.3 eV or more) and 0.42 eV (42% of a typical shift of 1 eV) in 38 lines counted from another element's or from a metal's Fermi level. Our marks are 25% with nine right signs in ten for each of the first two groups, and 0.5 eV for the third. By those, the first misses. Without GeO₂'s values, whose miss led us to change Ge's PAW file, the first group was 0.29 eV (26.6%) off, and the first misses. 49 more measured values have no calculated one. A measured peak's assignment to a bonding is itself often inferred, and some were measured on another shell, as Ga's and Ge's 3d. Of the shifts in the first two groups, Si's 36 were 0.20 eV (10.8%) off. As a test of the frozen core, HSE06's shifts between gas molecules were set against all-electron ΔSCF in PySCF: Si 2p was, on average over 5 shifts, 0.26 eV (12%) too large. Each value is one atom's, in one small model, and atoms of one bonding differ by a few tenths of an eV in a glass. The core is frozen but for the hole."], "members": [{"member": "a vacancy of O, with H (built at O186), 0.1 Å into the amorphous SiO₂ from interface 1: Si157, bonded to the added H, with bonds to three O and one H", "note": "With the defect in charge +1, 4 bonds beyond the defect's own atoms have formed or broken, so the changes include a rearrangement of the stack.", "HSE06": -0.01, "r²SCAN": -0.04, "PBEsol": -0.04}, {"member": "a vacancy of O, with H (built at O130), 5.7 Å into the amorphous SiO₂ from interface 1: Si152, bonded to the added H, with bonds to three O and one H", "HSE06": 1.59, "r²SCAN": 1.54, "PBEsol": 1.45}, {"member": "a vacancy of O, with H (built at O130), 5.7 Å into the amorphous SiO₂ from interface 1: Si170, bonded to the added H, with bonds to three O and one H", "HSE06": 1.5, "r²SCAN": 1.45, "PBEsol": 1.38}], "agreement": {"margin": 0.1, "all methods": {"on_each_member's_sign": {"agree": 2, "disagree": 0, "too_close_to_tell": 1}, "on_each_pair's_order": {"agree": 2, "disagree": 0, "too_close_to_tell": 1}}, "r²SCAN against HSE06": {"on_each_member's_sign": {"agree": 2, "disagree": 0, "too_close_to_tell": 1}, "on_each_pair's_order": {"agree": 2, "disagree": 0, "too_close_to_tell": 1}, "mean_difference": -0.0433, "mean_absolute_difference_as_percent_of_the_mean_size": 4.2, "mean_absolute_difference_in_changes_between_members_as_percent_of_their_mean_size": 1.3}, "PBEsol against HSE06": {"on_each_member's_sign": {"agree": 2, "disagree": 0, "too_close_to_tell": 1}, "on_each_pair's_order": {"agree": 2, "disagree": 0, "too_close_to_tell": 1}, "mean_difference": -0.0967, "mean_absolute_difference_as_percent_of_the_mean_size": 9.4, "mean_absolute_difference_in_changes_between_members_as_percent_of_their_mean_size": 6.9}}}, {"quantity": "the change that the defect makes in an atom's O 1s binding energy, in eV, with the defect in charge +3", "methods_and_checks": ["XPS binding energies by ΔSCF in VASP 6.6.1, with plane waves to 420 eV and PAW potentials, in the screened hybrid HSE06, the meta-GGA r²SCAN and the GGA PBEsol, each self-consistent. A binding energy is the total energy with one core electron taken from one atom, less the ground state's, with the atoms held. The valence electrons relax about the hole. The hole is spherical and has no spin, and the other core electrons are frozen, so there are no multiplets, spin–orbit splittings, satellites or widths. The structures were relaxed beforehand in our DFT code's HSE06. The runs have the one k-point (¼, ¼, ¼). The electron leaves the cell, and the hole's periodic images are removed by this study's own solution of Komsa and Pasquarello's model, with the layers' calculated optical permittivities. That leaves a lone hole at its nearest interface, with the thick layer on each side going on for ever, and with any layer of under 8.5 Å between them as it is. No layer has free carriers. The defect has the lowest form that a search found near its site, from starts that were built by rule or proposed by learned potentials. It's named as it was built, and its bonds show what it became. Only a few of the added and near atoms have a hole. Most near ones were picked for a bond to an added atom or for the largest change of their potential in our DFT code, so they aren't typical. Each charge has the spin that a search for lower electronic states found in our DFT code, and keeps it with the hole. Of the charges that stayed at the defect, those given are up to three that HSE06 has lowest as the Fermi level crosses the upper half of the gap of amorphous InGaZnO₄, with the one at its top, and the neutral one of a bare O vacancy. None under −4 was tried, and those over +4 only for some impurities and added protons. The defect's own images are removed by that model too, with static permittivities, and its cell is lined up with the clean stack at the far atoms. Each binding energy is calculated as a difference from the same line in a gas, and put on an absolute scale by the measured O 1s at 539.9 eV in H₂O (as given in Huang, J. Chem. Theory Comput., 20, 7990, 2024). A shift uses no measured value. The valence edge of amorphous InGaZnO₄ is its bulk's, at the layer's middle in the clean stack, in each functional's own bands, and a crystal's includes spin–orbit coupling. Its distance from this cell's last filled level is our DFT code's, with r²SCAN's for PBEsol. A measurement from the Fermi level is higher by that level's height over the edge. Against measurements, this study's HSE06 values (r²SCAN's at metals) were off on average by 0.32 eV (28.4%) in 55 shifts of atoms at interfaces or defects (with the right sign in 50 of the 51 of 0.3 eV or more), 0.33 eV (12.1%) in 16 shifts between layers (with the right sign in 16 of the 16 of 0.3 eV or more) and 0.42 eV (42% of a typical shift of 1 eV) in 38 lines counted from another element's or from a metal's Fermi level. Our marks are 25% with nine right signs in ten for each of the first two groups, and 0.5 eV for the third. By those, the first misses. Without GeO₂'s values, whose miss led us to change Ge's PAW file, the first group was 0.29 eV (26.6%) off, and the first misses. 49 more measured values have no calculated one. A measured peak's assignment to a bonding is itself often inferred, and some were measured on another shell, as Ga's and Ge's 3d. Of the shifts in the first two groups, O's 12 were 0.50 eV (32.1%) off. As a test of the frozen core, HSE06's shifts between gas molecules were set against all-electron ΔSCF in PySCF: O 1s was, on average over 15 shifts, 0.02 eV (1%) off. Each value is one atom's, in one small model, and atoms of one bonding differ by a few tenths of an eV in a glass. The core is frozen but for the hole."], "members": [{"member": "a vacancy of O, with H (built at O186), 0.3 Å into the amorphous InGaZnO₄ from interface 1: O76, bonded to the added H, with bonds to two Zn, one H and one In", "note": "With the defect in charge +3, the passivant has left the vacancy's neighbours, and bonds only to O76; Si157 lies 2.2 Å from its own site in the clean stack; H246 lies 2.7 Å from the site of O186, on which it was put; 10 bonds beyond the defect's own atoms have formed or broken, so the changes include a rearrangement of the stack."}, {"member": "a vacancy of O, with H (built at O130), 4.6 Å into the amorphous SiO₂ from interface 1: O203, bonded to the added H, with bonds to one H and one Si", "note": "With the defect in charge +3, the passivant has left the vacancy's neighbours, and bonds only to O203; O203 lies 1.4 Å from its own site in the clean stack; Si152 lies 1.3 Å from its own site in the clean stack; 4 bonds beyond the defect's own atoms have formed or broken, so the changes include a rearrangement of the stack."}]}, {"quantity": "the change that the defect makes in an atom's Si 2p binding energy, in eV, with the defect in charge +3", "methods_and_checks": ["XPS binding energies by ΔSCF in VASP 6.6.1, with plane waves to 420 eV and PAW potentials, in the screened hybrid HSE06, the meta-GGA r²SCAN and the GGA PBEsol, each self-consistent. A binding energy is the total energy with one core electron taken from one atom, less the ground state's, with the atoms held. The valence electrons relax about the hole. The hole is spherical and has no spin, and the other core electrons are frozen, so there are no multiplets, spin–orbit splittings, satellites or widths. The structures were relaxed beforehand in our DFT code's HSE06. The runs have the one k-point (¼, ¼, ¼). The electron leaves the cell, and the hole's periodic images are removed by this study's own solution of Komsa and Pasquarello's model, with the layers' calculated optical permittivities. That leaves a lone hole at its nearest interface, with the thick layer on each side going on for ever, and with any layer of under 8.5 Å between them as it is. No layer has free carriers. The defect has the lowest form that a search found near its site, from starts that were built by rule or proposed by learned potentials. It's named as it was built, and its bonds show what it became. Only a few of the added and near atoms have a hole. Most near ones were picked for a bond to an added atom or for the largest change of their potential in our DFT code, so they aren't typical. Each charge has the spin that a search for lower electronic states found in our DFT code, and keeps it with the hole. Of the charges that stayed at the defect, those given are up to three that HSE06 has lowest as the Fermi level crosses the upper half of the gap of amorphous InGaZnO₄, with the one at its top, and the neutral one of a bare O vacancy. None under −4 was tried, and those over +4 only for some impurities and added protons. The defect's own images are removed by that model too, with static permittivities, and its cell is lined up with the clean stack at the far atoms. Each binding energy is calculated as a difference from the same line in a gas, and put on an absolute scale by the measured Si 2p at 107.3 eV in SiH₄ (as given in Ozaki, arXiv:1607.05544, 2016). A shift uses no measured value. The valence edge of amorphous InGaZnO₄ is its bulk's, at the layer's middle in the clean stack, in each functional's own bands, and a crystal's includes spin–orbit coupling. Its distance from this cell's last filled level is our DFT code's, with r²SCAN's for PBEsol. A measurement from the Fermi level is higher by that level's height over the edge. Against measurements, this study's HSE06 values (r²SCAN's at metals) were off on average by 0.32 eV (28.4%) in 55 shifts of atoms at interfaces or defects (with the right sign in 50 of the 51 of 0.3 eV or more), 0.33 eV (12.1%) in 16 shifts between layers (with the right sign in 16 of the 16 of 0.3 eV or more) and 0.42 eV (42% of a typical shift of 1 eV) in 38 lines counted from another element's or from a metal's Fermi level. Our marks are 25% with nine right signs in ten for each of the first two groups, and 0.5 eV for the third. By those, the first misses. Without GeO₂'s values, whose miss led us to change Ge's PAW file, the first group was 0.29 eV (26.6%) off, and the first misses. 49 more measured values have no calculated one. A measured peak's assignment to a bonding is itself often inferred, and some were measured on another shell, as Ga's and Ge's 3d. Of the shifts in the first two groups, Si's 36 were 0.20 eV (10.8%) off. As a test of the frozen core, HSE06's shifts between gas molecules were set against all-electron ΔSCF in PySCF: Si 2p was, on average over 5 shifts, 0.26 eV (12%) too large. Each value is one atom's, in one small model, and atoms of one bonding differ by a few tenths of an eV in a glass. The core is frozen but for the hole."], "members": [{"member": "a vacancy of O, with H (built at O186), 0.3 Å into the amorphous InGaZnO₄ from interface 1: Si157, 3.3 Å from the defect's centre, with bonds to four O", "note": "With the defect in charge +3, the passivant has left the vacancy's neighbours, and bonds only to O76; Si157 lies 2.2 Å from its own site in the clean stack; H246 lies 2.7 Å from the site of O186, on which it was put; 10 bonds beyond the defect's own atoms have formed or broken, so the changes include a rearrangement of the stack."}, {"member": "a vacancy of O, with H (built at O130), 4.6 Å into the amorphous SiO₂ from interface 1: Si152, 3.1 Å from the defect's centre, with bonds to four O", "note": "With the defect in charge +3, the passivant has left the vacancy's neighbours, and bonds only to O203; O203 lies 1.4 Å from its own site in the clean stack; Si152 lies 1.3 Å from its own site in the clean stack; 4 bonds beyond the defect's own atoms have formed or broken, so the changes include a rearrangement of the stack."}, {"member": "a vacancy of O, with H (built at O130), 4.6 Å into the amorphous SiO₂ from interface 1: Si170, 2.7 Å from the defect's centre, with bonds to four O", "note": "With the defect in charge +3, the passivant has left the vacancy's neighbours, and bonds only to O203; O203 lies 1.4 Å from its own site in the clean stack; Si152 lies 1.3 Å from its own site in the clean stack; 4 bonds beyond the defect's own atoms have formed or broken, so the changes include a rearrangement of the stack."}]}]}